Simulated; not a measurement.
{"formula": "LaBiO3", "space_group": "R-3", "property": "band gap", "method": {"name": "HSE06, without phonons or spin–orbit coupling, but for the values that name the coupling", "program": "dft", "known_error": "In our tests on 56 compounds of Tl, Pb or Bi, HSE06 without spin–orbit coupling missed the measured gap by 0.5 eV on average, and was usually too wide."}, "notes": ["The change that spin–orbit coupling makes to the gap is from HSE06 made self-consistent with it.", "In our tests on 16 gaps under 4 eV, HSE06 with the coupling was 0.2 eV narrower than measured on average, and it can be 1 eV narrower in an ionic crystal.", "Coordinates of k are in the reciprocal axes of the conventional cell."], "caution": "The crystal's structure or ground state is in some doubt; see the notes after the results.", "values": {"band_gap_eV": 4.09, "gap_type": "direct", "valence_top_at": "zone-boundary point k = (0, 0, 1.5)", "conduction_bottom_at": "zone-boundary point k = (0, 0, 1.5)", "least_direct_gap_eV": 4.09, "band_gap_with_spin_orbit_eV": 3.93, "least_direct_gap_with_spin_orbit_eV": 3.93}, "structure": {"cell": {"a": 6.328, "c": 14.963}, "sites": [["La", "6c", 0, 0, 0.1304], ["Bi", "6c", 0, 0, 0.3525], ["O", "18f", 0.0354, 0.2782, 0.7429]], "relaxed_in": "r²SCAN", "starting_structure": "a calculated one from the Alexandria database"}, "ground_state": {"method": "r²SCAN", "program": "dft", "energy_above_hull_meV_per_atom": 84, "band_gap_eV": 3.33, "band_gap_with_spin_orbit_eV": 3.16, "magnetic_order": "none"}, "notes_on_the_results": {"notes": ["The remaining notes are on the crystal's structure and ground state.", "Another structure of this formula, one built by analogy with a form of LaAsO₃, in space group P2_1/m, lies 5 meV per atom below the crystal."]}, "run_times": {"this_property": ["HSE06 single point with band energies, 2 runs (10 atoms, 3×3×3 k-mesh): 8 s (bands at 1 k-point) and 12 s (bands at 3 k-points) on 16 vCPUs (AMD EPYC).", "HSE06+SOC single point with band energies (10 atoms, 3×3×3 k-mesh, bands at 1 k-point): 66 s on 16 vCPUs (AMD EPYC).", "Together these used 23 vCPU-minutes."]}}